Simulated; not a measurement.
{"formula": "Lu(CH3ON)2(HCO2)3", "space_group": "C2", "property": "orbital make-up of the electronic states", "method": {"name": "r²SCAN, with Löwdin's projections of the states", "program": "our DFT code", "known_error": "In our tests on 61 crystals, our DFT code and VASP agreed within 0.05 eV on a centre and 1 point on a share nine times in ten, but another choice of orbitals often changes a share by 10 to 60% of itself, and typically moves a centre by 0.1 eV, or by 0.3 for an early metal's d and 0.7 for a metal's p."}, "notes": ["Our DFT code projects the states on free atoms' orbitals, made orthogonal by Löwdin's method, and our own script averages over energy, so counts and shares are approximate.", "A shell's centre is the mean energy of the middle 80% of its filled states, over all its element's atoms, and its marks are the means around their 10% and 90% points. Its count includes its share of the bonds, so a formally empty shell has one too.", "What a shell has below the lowest energy that is counted, as in the 2s bands of N, O and F, is left out, so its count can be short.", "Energies are from the valence-band top, and states are counted down to −12 eV. A shell may have gaps between its marks, so its centre is a mean and needn't be a level. Weight in a distant band can pull a mark far out, and the centre too.", "The shares of the highest filled and the lowest empty state are means over any states that are degenerate with them. Those within 0.3 eV can differ, since a flatter band nearby can outweigh that state.", "The rest of the states lies in shells that aren't named, such as most elements' outer s, or in no orbital, as between the atoms. Most metals' empty p shells aren't projected on, so their neighbours' counts and shares take in part of that weight.", "The d shell of Lu is wide enough to take in part of the neighbours' states, so its weight in the filled states can be too high.", "r²SCAN puts Lu's filled 4f levels too high, so their centre is too shallow.", "These states are calculated without spin–orbit coupling, which would split Lu 4f.", "The remaining notes are on the crystal's structure and ground state.", "Another structure of this formula may hold other molecules, as an isomer does, and then isn't a form of the same compound.", "The gap in r²SCAN is typically 20 to 30% too narrow, by our tests."], "caution": "The crystal's structure or ground state is in some doubt; see the notes after the results.", "values": {"filled_shells": {"N 2p": {"electrons_per_atom": 4.1, "centre_eV": -5.27, "lower_mark_eV": -9.8, "upper_mark_eV": -0.7}, "H 1s": {"electrons_per_atom": 0.7, "centre_eV": -6.07, "lower_mark_eV": -9.8, "upper_mark_eV": -0.6}, "Lu 5d": {"electrons_per_atom": 1.2, "centre_eV": -4.13, "lower_mark_eV": -7.7, "upper_mark_eV": -0.8}, "Lu 4f": {"electrons_per_atom": 14.0, "centre_eV": -1.86, "lower_mark_eV": -2.0, "upper_mark_eV": -1.5}, "C 2p": {"electrons_per_atom": 2.0, "centre_eV": -5.7, "lower_mark_eV": -8.7, "upper_mark_eV": -3.7}, "O 2p": {"electrons_per_atom": 4.7, "centre_eV": -2.86, "lower_mark_eV": -6.9, "upper_mark_eV": -0.4}}, "shares_within_0.3_eV_of_the_valence_band_top_percent": {"O 2p": 77, "H 1s": 9, "N 2p": 6, "C 2p": 2, "Lu 4f": 2, "Lu 5d": 1, "the rest": 3}, "shares_within_0.3_eV_of_the_conduction_band_bottom_percent": {"C 2p": 53, "O 2p": 23, "N 2p": 11, "Lu 5d": 4, "H 1s": 1, "the rest": 8}, "shares_of_the_highest_filled_state_percent": {"O 2p": 77, "H 1s": 11, "N 2p": 3, "C 2p": 3, "Lu 4f": 2, "the rest": 3}, "shares_of_the_lowest_empty_state_percent": {"C 2p": 53, "O 2p": 20, "N 2p": 13, "Lu 5d": 6, "H 1s": 1, "the rest": 8}}, "structure": {"cell": {"a": 11.142, "b": 7.02, "c": 6.472, "beta": 108.87}, "sites": [["N", "4c", 0.151, 0, 0.9665], ["H", "2a", 0, 0.3938, 0], ["H", "4c", 0.0089, 0.0236, 0.6787], ["H", "4c", 0.1245, 0.8623, 0.9706], ["H", "4c", 0.1867, 0.8456, 0.3822], ["H", "4c", 0.2208, 0.0586, 0.094], ["Lu", "2b", 0, 0.4818, 0.5], ["C", "2a", 0, 0.5492, 0], ["C", "4c", 0.0873, 0.1008, 0.7954], ["C", "4c", 0.2378, 0.7782, 0.5399], ["O", "4c", 0.0037, 0.6335, 0.83], ["O", "4c", 0.111, 0.2695, 0.7627], ["O", "4c", 0.1478, 0.3156, 0.3708], ["O", "4c", 0.1743, 0.6672, 0.6187]], "relaxed_in": "r²SCAN", "starting_structure": "a measured one from the Crystallography Open Database"}, "ground_state": {"method": "r²SCAN", "program": "our DFT code", "energy_above_hull_meV_per_atom": 119, "magnetic_order": "none"}, "notes_on_the_results": {"notes": ["The remaining notes are on the crystal's structure and ground state.", "Another structure of this formula, a measured one (COD 4512642) in space group C222_1, lies 7 meV per atom below the crystal."]}, "run_times": {"this_property": ["Our DFT code, r²SCAN single point with density of states (25 atoms, 100 k-points, 900-point k-mesh for the density of states): 62 s on 16 vCPUs (AMD EPYC)."]}}